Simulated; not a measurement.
{"formula": "Sr3Mg2In9", "space_group": "Immm", "property": "relaxed structure and formation energy", "method": {"name": "r²SCAN", "program": "dft", "known_error": "On alloys and other crystals with few anions or none in our tests, it missed measured formation enthalpies by 0.05 eV per atom and volumes by 1.5% on average. Its competing phases and elements may have used any of our builds. Put on one zero, their energies agreed within 0.13 meV per atom in nine of ten, but about one magnetic run in fifty ended in another state."}, "notes": ["A learned potential took the relaxation's first steps, and DFT finished it. No distortion of lower symmetry was looked for, except any that an order of spins or orbitals brings, so the crystal may be unstable against one.", "The hull is built from a list of measured and predicted phases of these elements, in the same method. Most of those were relaxed by a learned potential and then loosely by DFT, which in a few left the potential's cell as it was.", "The states at the Fermi level are averaged over about 0.1 eV.", "A label such as Sr1 counts that element's sites, in the structure's order.", "The formation energy is relative to fcc Sr (ferromagnetic in r²SCAN, unlike the real metal; the moments lower that metal by about 8 meV per Sr atom), hcp Mg and tetragonal In.", "Our list of phases has no other structure of this formula, so none was compared."], "structure": {"cell": {"a": 4.852, "b": 10.957, "c": 14.512}, "sites": [["Sr", "2a", 0, 0, 0], ["Sr", "4i", 0, 0, 0.2996], ["Mg", "4h", 0, 0.1879, 0.5], ["In", "2d", 0.5, 0, 0.5], ["In", "8l", 0, 0.2845, 0.1443], ["In", "8l", 0, 0.3667, 0.3448]], "relaxed_in": "r²SCAN", "before_relaxation": {"source": "a calculated one from the Alexandria database", "space_group": "Immm", "cell": {"a": 4.879, "b": 11.25, "c": 14.369}, "sites": [["Sr", "2a", 0, 0, 0], ["Sr", "4i", 0, 0, 0.3006], ["Mg", "4h", 0, 0.1869, 0.5], ["In", "2d", 0.5, 0, 0.5], ["In", "8l", 0, 0.283, 0.1431], ["In", "8l", 0, 0.3684, 0.3458]]}}, "values": {"formation_energy_eV_per_atom": -0.443, "energy_above_hull_meV_per_atom": 13, "cohesive_energy_eV_per_atom": 2.61, "band_gap_eV": 0.0, "states_at_fermi_level_per_eV_per_atom": 0.4, "unenhanced_sommerfeld_coefficient_mJ_per_K2_per_mol_of_atoms": 0.94, "density_g_per_cm3": 5.79, "volume_Å3_per_atom": 27.55, "magnetic_order": "none", "dimensions_of_bonding": 3, "is_polar": false, "nearest_neighbours_Å": {"In–In": 2.92, "Mg–In": 2.98, "Sr–In": 3.48}, "neighbours": {"Sr1": "12 In (8 at 3.62 and 4 at 3.76 Å)", "Sr2": "12 In at 3.48 to 3.85 Å and 2 Mg at 3.56 Å", "Mg": "8 In (2 at 2.98, 2 at 3.18 and 4 at 3.22 Å) and 2 Sr at 3.56 Å", "In1": "4 In at 3.16 Å, 4 Mg at 3.18 Å and 4 Sr at 3.79 Å [cuboctahedron]", "In2": "4 In (2 at 2.94, 1 at 3.05 and 1 at 3.16 Å), 2 Mg at 3.22 Å and 4 Sr (2 at 3.48, 1 at 3.76 and 1 at 3.85 Å)", "In3": "4 In (1 at 2.92, 2 at 2.94 and 1 at 3.05 Å), 1 Mg at 2.98 Å and 4 Sr (2 at 3.52 and 2 at 3.62 Å)"}, "lowest_mixture_of_other_formulas": [{"formula": "SrMgIn3", "space_group": "I-4m2", "share_of_atoms": 0.714, "formation_energy_eV_per_atom": -0.444, "structure_is_from": "the Materials Project"}, {"formula": "SrIn4", "space_group": "I4/mmm", "share_of_atoms": 0.179, "formation_energy_eV_per_atom": -0.407, "structure_is_from": "the Materials Project"}, {"formula": "SrIn2", "space_group": "P6_3/mmc", "share_of_atoms": 0.107, "formation_energy_eV_per_atom": -0.621, "structure_is_from": "the Materials Project"}], "energy_above_that_mixture_meV_per_atom": 13}, "notes_on_the_results": {"notes": ["The relaxed crystal is itself among the listed phases, one from Alexandria.", "No moments survive from a start with parallel spins."]}, "run_times": {"relaxation_and_ground_state": ["The learned potential PET-MAD, first guess at the structure, which DFT may not use (14 atoms): 13 s on 4 vCPUs (AMD EPYC).", "r²SCAN single point, 2 runs (14 atoms): 16 s (96 k-points, light settings) and 31 s (45 k-points, spin-polarised) on 4 vCPUs (AMD EPYC).", "r²SCAN single point, 2 runs (14 atoms): 10 s (96 k-points, spin-polarised, light settings) and 12 s (288 k-points) on 16 vCPUs (AMD EPYC).", "r²SCAN relaxation, 2 runs (14 atoms, 5 steps): 13 s (96 k-points) and 26 s (288 k-points) on 16 vCPUs (AMD EPYC).", "r²SCAN single point with band energies (14 atoms, 135 k-points, bands at 118 k-points): 19 s on 16 vCPUs (AMD EPYC).", "Together these used 25 vCPU-minutes."]}}